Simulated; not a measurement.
{"material": "Ni(111) on LaGaO₃(120) (orthorhombic perovskite structure)", "family": "metal films on oxides and halides", "design": {"metal": "Ni(111)", "substrate": "LaGaO3(120)"}, "interface": "Ni(111) on LaGaO₃(120) (orthorhombic perovskite structure)", "metal_structure": "fcc", "model": "A clean film on a clean face, at 0 K. It is strained to a common cell with at least six of its atoms to a layer, and never to a smaller one or a multiple of that, even where the two lattices match, so it usually meets the face at many different sites. The work of adhesion is the work to part them, or twice the metal's surface energy if that is less. The contact angle follows from it by the Young–Dupré equation.", "method": "r²SCAN+rVV10 with PAW at 450 eV, in the DFT code. The learned potential PET-MAD searched for the face's reconstruction and the film's placing, and DFT relaxed the lowest that it found, with the ceramic's lower half held and the film's outer layers rigid. There is no dipole correction. Each material's crystal and surface energy, and an insulator's band edges, were calculated once beforehand, and aren't among this design's timed runs.", "check_against_measurements": {"summary": "The work of adhesion was compared with published wetting, mostly read at second hand (Harding 1970, Ogino 1973, Li 1992, Gladkikh 2015, and others). Nearly all is of liquid drops, whose works were divided by 0.78, the median ratio of the liquids' measured tensions to the calculated surface energies. On 46 pairs, changes were 0.73 J/m² off, against 0.84 for predicting none, but changes of substrate alone were no better than predicting none, and Fe, Co and Ni on silica came out about 1 J/m² too low. So the least change is supported only for a change of metal. A single contact angle, fitted to all pairs, does better, at 0.60. Pairs that reacted in the laboratory were left out, though some are allowed here, such as Ti on MgO. The angle was not scored, and the height and the barrier are unchecked. Three pairs that were found later, on Y₂O₃ and BaTiO₃, were missed by 0.4 to 0.6 J/m², and leave those figures nearly as they are. Only 16 of the listed crystals were compared, so the rest are unchecked, as are films of Sb, Bi and compounds.", "properties": {"work of adhesion": {"bar": "missed, with an error in a change of 0.73 J/m² where at most 0.45 was allowed, and 73% of signs right where 80% were needed", "least_change_taken_as_resolved": "0.8 J/m²"}}, "failed": {"a work of adhesion's change between two substrates": "an error in a change of 0.68 J/m², against a bar of 0.45 and 0.60 for predicting no change"}}, "warnings": ["The pair was screened for reactions by a potential with no spin, which can miss this metal's."], "caution": "Some of these results are doubtful; see the notes after them.", "work_of_adhesion_J_per_m2": 1.48, "work_to_part_J_per_m2": 1.48, "work_to_part_before_sides_relax_J_per_m2": 2.66, "work_to_part_by_PET_MAD_J_per_m2": 1.2, "given_back_as_sides_relax_J_per_m2": {"film": 0.29, "ceramic": 0.88}, "contact_angle_degrees": 114, "metal_surface_energy_J_per_m2": 2.47, "ceramic_surface_energy_mean_of_both_faces_J_per_m2": 1.56, "first_layer_above_highest_ceramic_atom_angstrom": 1.33, "first_layer_to_nearest_ceramic_atom": {"Ni–O": {"least_angstrom": 1.87, "mean_angstrom": 2.59, "film_atoms": 28, "film_atoms_near_the_least": 12, "near_means_within_angstrom": 0.35}, "Ni–La": {"least_angstrom": 2.64, "mean_angstrom": 3.38, "film_atoms": 28, "film_atoms_near_the_least": 6, "near_means_within_angstrom": 0.35}, "Ni–Ga": {"least_angstrom": 2.33, "mean_angstrom": 3.17, "film_atoms": 28, "film_atoms_near_the_least": 6, "near_means_within_angstrom": 0.35}}, "in_the_top_angstrom_of_a_cell_of_the_bare_face": "2 O and 1 La", "area_angstrom2": 147.9, "film_principal_strains": [0.0353, -0.0193], "angle_as_laid_between_film_shortest_in_plane_bond_and_face_shortest_repeat_degrees": 11.5, "k_mesh": [3, 2, 1], "electron_barrier_with_HSE06_edges_eV": 2.51, "ceramic_HSE06_gap_on_its_mesh_eV": 5.53, "barrier_range_over_the_middle_atoms_eV": 0.68, "barrier_definition": "The bulk's HSE06 conduction edge, lined up on the electrostatic potential at the slab's middle atoms, less the slab's r²SCAN+rVV10 Fermi level. The range is the span of those atoms' line-ups. That span is between single sites of a thin, relaxed slab, and isn't the mean's error. In 173 test designs the innermost atoms alone moved the mean by at most about 0.25 eV.", "bulk_HSE06_and_r2SCAN_edges_seconds_on_16_CPUs": 175, "crystals": ["LaGaO₃ is indexed in Pnma, with a = 5.481 Å, b = 7.755 Å, c = 5.508 Å, as DFT relaxed it. It started from the Crystallography Open Database's entry 1526869, which PET-MAD relaxed first."], "structure_relaxed_by_PET_MAD": {"cell_angstrom": [[0.0, 11.015, 0.0], [-13.428, 0.0, 0.0], [0.0, 0.0, 27.931]], "elements": ["O", "O", "O", "O", "La", "La", "O", "O", "Ga", "Ga", "Ga", "Ga", "O", "O", "La", "La", "O", "O", "O", "O", "O", "O", "O", "O", "La", "La", "O", "O", "Ga", "Ga", "Ga", "Ga", "O", "O", "La", "La", "O", "O", "O", "O", "O", "O", "O", "O", "La", "La", "O", "O", "Ga", "Ga", "Ga", "Ga", "O", "O", "La", "La", "O", "O", "O", "O", "O", "O", "O", "O", "La", "La", "O", "O", "Ga", "Ga", "Ga", "Ga", "O", "O", "La", "La", "O", "O", "O", "O", "O", "O", "O", "O", "La", "La", "O", "O", "Ga", "Ga", "Ga", "Ga", "O", "O", "La", "La", "O", "O", "O", "O", "O", "O", "O", "O", "La", "La", "O", "O", "Ga", "Ga", "Ga", "Ga", "O", "O", "La", "La", "O", "O", "O", "O", "Ni", "Ni", "Ni", "Ni", "Ni", "Ni", "Ni", "Ni", "Ni", "Ni", "Ni", "Ni", "Ni", "Ni", "Ni", "Ni", "Ni", "Ni", "Ni", "Ni", "Ni", "Ni", "Ni", "Ni", "Ni", "Ni", "Ni", "Ni", "Ni", "Ni", "Ni", "Ni", "Ni", "Ni", "Ni", "Ni", "Ni", "Ni", "Ni", "Ni", "Ni", "Ni", "Ni", "Ni", "Ni", "Ni", "Ni", "Ni", "Ni", "Ni", "Ni", "Ni", "Ni", "Ni", "Ni", "Ni", "Ni", "Ni", "Ni", "Ni", "Ni", "Ni", "Ni", "Ni", "Ni", "Ni", "Ni", "Ni", "Ni", "Ni", "Ni", "Ni", "Ni", "Ni", "Ni", "Ni", "Ni", "Ni", "Ni", "Ni", "Ni", "Ni", "Ni", "Ni", "Ni", "Ni", "Ni", "Ni", "Ni", "Ni", "Ni", "Ni", "Ni", "Ni", "Ni", "Ni", "Ni", "Ni", "Ni", "Ni", "Ni", "Ni", "Ni", "Ni", "Ni", "Ni", "Ni", "Ni", "Ni", "Ni", "Ni", "Ni"], "positions_angstrom": [[-12.5, 0.548, 5.5], [-12.5, 6.055, 5.5], [-5.732, 4.667, 5.714], [-5.732, 10.174, 5.714], [-1.047, 10.952, 6.384], [-1.047, 5.444, 6.384], [-7.574, 2.326, 6.558], [-7.574, 7.833, 6.558], [-11.152, 11.013, 6.522], [-11.152, 5.506, 6.522], [-4.421, 0.019, 6.577], [-4.421, 5.527, 6.577], [-0.87, 3.146, 6.55], [-0.87, 8.654, 6.55], [-7.69, 5.549, 6.486], [-7.69, 0.042, 6.486], [-3.196, 1.364, 6.61], [-3.196, 6.872, 6.61], [-9.814, 4.277, 6.776], [-9.814, 9.785, 6.776], [-10.318, 1.453, 7.332], [-10.318, 6.96, 7.332], [-3.433, 4.195, 7.437], [-3.433, 9.703, 7.437], [-12.398, 2.671, 7.899], [-12.398, 8.179, 7.899], [-5.589, 0.497, 8.012], [-5.589, 6.005, 8.012], [-2.248, 2.703, 7.809], [-2.248, 8.21, 7.809], [-8.956, 2.759, 7.796], [-8.956, 8.266, 7.796], [-12.283, 5.054, 8.016], [-12.283, 10.562, 8.016], [-5.59, 2.873, 7.903], [-5.59, 8.38, 7.903], [-1.051, 1.226, 8.467], [-1.051, 6.733, 8.467], [-7.623, 4.105, 8.588], [-7.623, 9.612, 8.588], [-8.114, 1.268, 8.983], [-8.114, 6.775, 8.983], [-1.228, 4.042, 9.093], [-1.228, 9.549, 9.093], [-10.095, 0.018, 9.54], [-10.095, 5.526, 9.54], [-3.394, 2.343, 9.405], [-3.394, 7.851, 9.405], [-6.724, 0.02, 9.611], [-6.724, 5.527, 9.611], [-0.018, 10.997, 9.59], [-0.018, 5.489, 9.59], [-10.064, 3.145, 9.445], [-10.064, 8.652, 9.445], [-3.258, 5.47, 9.649], [-3.258, 10.977, 9.649], [-12.252, 1.498, 10.022], [-12.252, 7.005, 10.022], [-5.337, 4.251, 10.165], [-5.337, 9.759, 10.165], [-5.874, 1.517, 10.55], [-5.864, 7.03, 10.57], [-12.399, 4.199, 10.675], [-12.371, 9.75, 10.698], [-7.912, 2.765, 10.99], [-7.935, 8.243, 10.98], [-1.158, 0.345, 11.106], [-1.12, 5.82, 11.167], [-11.168, 2.78, 11.045], [-11.192, 8.27, 11.086], [-4.494, 2.761, 11.054], [-4.47, 8.245, 11.048], [-7.732, 5.178, 11.278], [-7.767, 10.668, 11.256], [-1.092, 2.768, 11.136], [-1.055, 8.242, 11.126], [-10.04, 1.326, 11.644], [-9.937, 6.865, 11.6], [-3.121, 3.992, 11.734], [-3.145, 9.502, 11.744], [-3.594, 1.26, 11.981], [-3.578, 6.76, 12.028], [-10.06, 4.092, 12.029], [-10.063, 9.6, 12.124], [-5.647, 0.045, 12.705], [-5.636, 5.599, 12.805], [-12.199, 2.513, 12.976], [-12.268, 7.804, 12.739], [-2.178, -0.024, 12.774], [-2.24, 5.458, 12.869], [-8.883, 11.062, 12.845], [-8.908, 5.55, 12.812], [-5.609, 3.246, 12.771], [-5.508, 8.673, 12.885], [-12.368, 5.436, 12.806], [-12.269, 11.023, 12.824], [-7.861, 1.683, 13.166], [-7.817, 7.165, 13.238], [-0.939, 4.105, 13.345], [-0.912, 9.604, 13.208], [-1.236, 1.466, 13.452], [-1.302, 6.969, 13.586], [-7.957, 4.339, 14.076], [-7.727, 9.989, 14.062], [-3.42, 2.666, 14.031], [-3.311, 8.316, 14.032], [-10.136, 0.409, 14.266], [-10.263, 5.846, 14.142], [-6.772, 2.765, 14.306], [-6.75, 8.312, 14.32], [-0.155, 2.676, 14.378], [-0.038, 8.297, 14.281], [-3.562, 5.062, 14.257], [-3.334, 10.737, 14.296], [-10.019, 2.758, 14.055], [-10.05, 8.246, 14.092], [-5.445, 1.386, 14.594], [-5.478, 6.881, 14.92], [-12.257, 4.786, 15.251], [-12.009, 9.545, 14.643], [-4.521, 7.404, 16.509], [-3.878, 5.014, 16.188], [-3.536, 2.633, 16.669], [-3.077, 11.201, 16.168], [-2.57, 8.932, 16.622], [-6.985, 8.248, 16.638], [-6.362, 5.9, 16.362], [-5.908, 3.494, 16.486], [-5.473, 1.099, 16.402], [-5.058, 9.758, 16.511], [-8.788, 6.649, 16.559], [-8.22, 4.324, 16.171], [-7.889, 1.91, 16.493], [-7.489, 10.514, 16.088], [-11.244, 7.435, 16.637], [-10.567, 5.212, 15.975], [-10.248, 2.732, 16.635], [-9.841, 11.365, 16.187], [-9.324, 8.984, 16.631], [-13.664, 8.171, 16.588], [-13.159, 5.872, 16.411], [-12.668, 3.446, 16.425], [-12.207, 1.14, 16.465], [-11.761, 9.789, 16.446], [-2.066, 6.61, 16.526], [-1.633, 4.214, 16.517], [-14.601, 1.851, 16.486], [-14.129, 10.536, 16.51], [-4.008, 8.763, 18.48], [-3.486, 6.4, 18.43], [-3.012, 4.064, 18.468], [-2.513, 1.652, 18.48], [-2.068, 10.354, 18.454], [-6.385, 9.595, 18.47], [-5.898, 7.194, 18.502], [-5.353, 4.849, 18.383], [-4.973, 2.466, 18.499], [-4.427, 11.149, 18.391], [-8.313, 7.973, 18.542], [-7.73, 5.601, 18.391], [-7.337, 3.266, 18.425], [-6.838, 0.891, 18.398], [-10.713, 8.789, 18.51], [-10.195, 6.399, 18.467], [-9.657, 4.112, 18.383], [-9.245, 1.684, 18.476], [-8.732, 10.397, 18.391], [-13.078, 9.557, 18.484], [-12.629, 7.163, 18.51], [-12.05, 4.83, 18.404], [-11.66, 2.469, 18.488], [-11.127, 11.136, 18.383], [-1.588, 7.962, 18.529], [-14.492, 5.596, 18.464], [-14.028, 3.242, 18.462], [-13.55, 0.883, 18.462], [-3.442, 10.112, 20.43], [-2.962, 7.751, 20.43], [-2.482, 5.391, 20.43], [-2.003, 3.03, 20.43], [-1.523, 0.67, 20.43], [-5.84, 10.898, 20.43], [-5.36, 8.538, 20.43], [-4.88, 6.178, 20.43], [-4.401, 3.817, 20.43], [-3.921, 1.457, 20.43], [-7.758, 9.325, 20.43], [-7.278, 6.964, 20.43], [-6.799, 4.604, 20.43], [-6.319, 2.244, 20.43], [-10.156, 10.112, 20.43], [-9.676, 7.751, 20.43], [-9.197, 5.391, 20.43], [-8.717, 3.03, 20.43], [-8.237, 0.67, 20.43], [-12.554, 10.898, 20.43], [-12.074, 8.538, 20.43], [-11.594, 6.178, 20.43], [-11.115, 3.817, 20.43], [-10.635, 1.457, 20.43], [-14.472, 9.325, 20.43], [-13.992, 6.964, 20.43], [-13.513, 4.604, 20.43], [-13.033, 2.244, 20.43], [-4.401, 7.489, 22.431], [-3.921, 5.128, 22.431], [-3.442, 2.768, 22.431], [-2.962, 11.423, 22.431], [-2.483, 9.062, 22.431], [-6.799, 8.276, 22.431], [-6.319, 5.915, 22.431], [-5.84, 3.555, 22.431], [-5.36, 1.195, 22.431], [-4.88, 9.849, 22.431], [-8.717, 6.702, 22.431], [-8.238, 4.342, 22.431], [-7.758, 1.981, 22.431], [-7.278, 10.636, 22.431], [-11.115, 7.489, 22.431], [-10.635, 5.128, 22.431], [-10.156, 2.768, 22.431], [-9.676, 11.423, 22.431], [-9.197, 9.062, 22.431], [-13.513, 8.276, 22.431], [-13.033, 5.915, 22.431], [-12.554, 3.555, 22.431], [-12.074, 1.195, 22.431], [-11.594, 9.849, 22.431], [-2.003, 6.702, 22.431], [-1.523, 4.342, 22.431], [-14.472, 1.981, 22.431], [-13.992, 10.636, 22.431]]}, "structure_relaxed_by_DFT": {"cell_angstrom": [[0.0, 11.015, 0.0], [-13.428, 0.0, 0.0], [0.0, 0.0, 27.931]], "elements": ["O", "O", "O", "O", "La", "La", "O", "O", "Ga", "Ga", "Ga", "Ga", "O", "O", "La", "La", "O", "O", "O", "O", "O", "O", "O", "O", "La", "La", "O", "O", "Ga", "Ga", "Ga", "Ga", "O", "O", "La", "La", "O", "O", "O", "O", "O", "O", "O", "O", "La", "La", "O", "O", "Ga", "Ga", "Ga", "Ga", "O", "O", "La", "La", "O", "O", "O", "O", "O", "O", "O", "O", "La", "La", "O", "O", "Ga", "Ga", "Ga", "Ga", "O", "O", "La", "La", "O", "O", "O", "O", "O", "O", "O", "O", "La", "La", "O", "O", "Ga", "Ga", "Ga", "Ga", "O", "O", "La", "La", "O", "O", "O", "O", "O", "O", "O", "O", "La", "La", "O", "O", "Ga", "Ga", "Ga", "Ga", "O", "O", "La", "La", "O", "O", "O", "O", "Ni", "Ni", "Ni", "Ni", "Ni", "Ni", "Ni", "Ni", "Ni", "Ni", "Ni", "Ni", "Ni", "Ni", "Ni", "Ni", "Ni", "Ni", "Ni", "Ni", "Ni", "Ni", "Ni", "Ni", "Ni", "Ni", "Ni", "Ni", "Ni", "Ni", "Ni", "Ni", "Ni", "Ni", "Ni", "Ni", "Ni", "Ni", "Ni", "Ni", "Ni", "Ni", "Ni", "Ni", "Ni", "Ni", "Ni", "Ni", "Ni", "Ni", "Ni", "Ni", "Ni", "Ni", "Ni", "Ni", "Ni", "Ni", "Ni", "Ni", "Ni", "Ni", "Ni", "Ni", "Ni", "Ni", "Ni", "Ni", "Ni", "Ni", "Ni", "Ni", "Ni", "Ni", "Ni", "Ni", "Ni", "Ni", "Ni", "Ni", "Ni", "Ni", "Ni", "Ni", "Ni", "Ni", "Ni", "Ni", "Ni", "Ni", "Ni", "Ni", "Ni", "Ni", "Ni", "Ni", "Ni", "Ni", "Ni", "Ni", "Ni", "Ni", "Ni", "Ni", "Ni", "Ni", "Ni", "Ni", "Ni", "Ni", "Ni", "Ni"], "positions_angstrom": [[-12.5, 0.548, 5.5], [-12.5, 6.055, 5.5], [-5.732, 4.667, 5.714], [-5.732, 10.174, 5.714], [-1.047, 10.952, 6.384], [-1.047, 5.444, 6.384], [-7.574, 2.326, 6.558], [-7.574, 7.833, 6.558], [-11.152, 11.013, 6.522], [-11.152, 5.506, 6.522], [-4.421, 0.019, 6.577], [-4.421, 5.527, 6.577], [-0.87, 3.146, 6.55], [-0.87, 8.654, 6.55], [-7.69, 5.549, 6.486], [-7.69, 0.042, 6.486], [-3.196, 1.364, 6.61], [-3.196, 6.872, 6.61], [-9.814, 4.277, 6.776], [-9.814, 9.785, 6.776], [-10.318, 1.453, 7.332], [-10.318, 6.96, 7.332], [-3.433, 4.195, 7.437], [-3.433, 9.703, 7.437], [-12.398, 2.671, 7.899], [-12.398, 8.179, 7.899], [-5.589, 0.497, 8.012], [-5.589, 6.005, 8.012], [-2.248, 2.703, 7.809], [-2.248, 8.21, 7.809], [-8.956, 2.759, 7.796], [-8.956, 8.266, 7.796], [-12.283, 5.054, 8.016], [-12.283, 10.562, 8.016], [-5.59, 2.873, 7.903], [-5.59, 8.38, 7.903], [-1.051, 1.226, 8.467], [-1.051, 6.733, 8.467], [-7.623, 4.105, 8.588], [-7.623, 9.612, 8.588], [-8.114, 1.268, 8.983], [-8.114, 6.775, 8.983], [-1.228, 4.042, 9.093], [-1.228, 9.549, 9.093], [-10.095, 0.018, 9.54], [-10.095, 5.526, 9.54], [-3.394, 2.343, 9.405], [-3.394, 7.851, 9.405], [-6.724, 0.02, 9.611], [-6.724, 5.527, 9.611], [-0.018, 10.997, 9.59], [-0.018, 5.489, 9.59], [-10.064, 3.145, 9.445], [-10.064, 8.652, 9.445], [-3.258, 5.47, 9.649], [-3.258, 10.977, 9.649], [-12.252, 1.498, 10.022], [-12.252, 7.005, 10.022], [-5.337, 4.251, 10.165], [-5.337, 9.759, 10.165], [-5.877, 1.519, 10.538], [-5.866, 7.028, 10.555], [-12.398, 4.2, 10.667], [-12.367, 9.75, 10.688], [-7.897, 2.771, 10.988], [-7.917, 8.251, 10.984], [-1.155, 0.351, 11.104], [-1.12, 5.837, 11.16], [-11.168, 2.778, 11.04], [-11.186, 8.268, 11.072], [-4.489, 2.759, 11.04], [-4.47, 8.248, 11.042], [-7.745, 5.168, 11.26], [-7.774, 10.66, 11.237], [-1.076, 2.761, 11.133], [-1.045, 8.246, 11.128], [-10.032, 1.328, 11.63], [-9.941, 6.863, 11.59], [-3.114, 3.992, 11.71], [-3.131, 9.505, 11.719], [-3.602, 1.258, 11.962], [-3.579, 6.764, 12.008], [-10.07, 4.096, 12.027], [-10.066, 9.598, 12.113], [-5.649, 0.053, 12.705], [-5.634, 5.603, 12.784], [-12.213, 2.496, 12.947], [-12.28, 7.801, 12.722], [-2.186, -0.017, 12.766], [-2.24, 5.469, 12.846], [-8.887, 11.056, 12.832], [-8.913, 5.547, 12.804], [-5.615, 3.254, 12.742], [-5.516, 8.674, 12.834], [-12.345, 5.439, 12.796], [-12.26, 11.018, 12.817], [-7.854, 1.669, 13.155], [-7.809, 7.151, 13.213], [-0.944, 4.117, 13.32], [-0.914, 9.622, 13.213], [-1.266, 1.497, 13.439], [-1.329, 6.994, 13.587], [-7.956, 4.319, 14.041], [-7.731, 9.965, 14.017], [-3.421, 2.682, 13.99], [-3.319, 8.328, 13.999], [-10.133, 0.421, 14.253], [-10.243, 5.866, 14.15], [-6.77, 2.77, 14.282], [-6.745, 8.303, 14.298], [-0.16, 2.708, 14.364], [-0.036, 8.306, 14.277], [-3.572, 5.06, 14.212], [-3.373, 10.723, 14.256], [-10.018, 2.75, 14.024], [-10.055, 8.246, 14.06], [-5.437, 1.414, 14.576], [-5.472, 6.888, 14.884], [-12.302, 4.706, 15.13], [-11.998, 9.551, 14.616], [-4.505, 7.407, 16.524], [-3.888, 5.016, 16.19], [-3.522, 2.642, 16.67], [-3.052, 11.239, 16.182], [-2.554, 8.946, 16.638], [-6.962, 8.253, 16.64], [-6.355, 5.891, 16.389], [-5.912, 3.486, 16.529], [-5.468, 1.101, 16.422], [-5.022, 9.75, 16.542], [-8.776, 6.642, 16.567], [-8.21, 4.308, 16.184], [-7.87, 1.917, 16.524], [-7.443, 10.52, 16.081], [-11.225, 7.428, 16.657], [-10.626, 5.176, 16.032], [-10.236, 2.722, 16.655], [-9.808, 11.365, 16.216], [-9.295, 8.982, 16.644], [-13.639, 8.16, 16.601], [-13.102, 5.863, 16.415], [-12.644, 3.436, 16.46], [-12.19, 1.133, 16.51], [-11.721, 9.775, 16.464], [-2.045, 6.611, 16.515], [-1.62, 4.226, 16.541], [-14.574, 1.873, 16.493], [-14.101, 10.534, 16.524], [-3.979, 8.754, 18.502], [-3.473, 6.385, 18.448], [-2.994, 4.049, 18.489], [-2.502, 1.638, 18.489], [-2.038, 10.34, 18.485], [-6.361, 9.577, 18.496], [-5.882, 7.179, 18.52], [-5.36, 4.831, 18.417], [-4.944, 2.453, 18.52], [-4.424, 11.126, 18.425], [-8.292, 7.96, 18.557], [-7.749, 5.597, 18.425], [-7.316, 3.256, 18.46], [-6.841, 0.881, 18.434], [-10.693, 8.776, 18.532], [-10.185, 6.388, 18.494], [-9.668, 4.08, 18.432], [-9.227, 1.669, 18.494], [-8.737, 10.372, 18.426], [-13.064, 9.547, 18.502], [-12.618, 7.159, 18.531], [-12.06, 4.822, 18.424], [-11.65, 2.456, 18.52], [-11.133, 11.132, 18.42], [-1.573, 7.95, 18.547], [-14.486, 5.589, 18.482], [-14.017, 3.234, 18.493], [-13.551, 0.875, 18.495], [-3.438, 10.094, 20.47], [-2.959, 7.734, 20.47], [-2.479, 5.374, 20.47], [-2.0, 3.013, 20.47], [-1.52, 0.653, 20.47], [-5.836, 10.881, 20.47], [-5.357, 8.521, 20.47], [-4.877, 6.16, 20.47], [-4.397, 3.8, 20.47], [-3.918, 1.44, 20.47], [-7.754, 9.307, 20.47], [-7.275, 6.947, 20.47], [-6.795, 4.587, 20.47], [-6.316, 2.226, 20.47], [-10.152, 10.094, 20.47], [-9.673, 7.734, 20.47], [-9.193, 5.374, 20.47], [-8.714, 3.013, 20.47], [-8.234, 0.653, 20.47], [-12.55, 10.881, 20.47], [-12.071, 8.521, 20.47], [-11.591, 6.16, 20.47], [-11.112, 3.8, 20.47], [-10.632, 1.44, 20.47], [-14.468, 9.307, 20.47], [-13.989, 6.947, 20.47], [-13.509, 4.587, 20.47], [-13.03, 2.226, 20.47], [-4.398, 7.472, 22.471], [-3.918, 5.111, 22.471], [-3.438, 2.751, 22.471], [-2.959, 11.406, 22.471], [-2.479, 9.045, 22.471], [-6.795, 8.258, 22.471], [-6.316, 5.898, 22.471], [-5.836, 3.538, 22.471], [-5.357, 1.177, 22.471], [-4.877, 9.832, 22.471], [-8.714, 6.685, 22.471], [-8.234, 4.324, 22.471], [-7.754, 1.964, 22.471], [-7.275, 10.619, 22.471], [-11.112, 7.472, 22.471], [-10.632, 5.111, 22.471], [-10.152, 2.751, 22.471], [-9.673, 11.406, 22.471], [-9.193, 9.045, 22.471], [-13.509, 8.258, 22.471], [-13.03, 5.898, 22.471], [-12.55, 3.538, 22.471], [-12.071, 1.177, 22.471], [-11.591, 9.832, 22.471], [-2.0, 6.685, 22.471], [-1.52, 4.324, 22.471], [-14.468, 1.964, 22.471], [-13.989, 10.619, 22.471]]}, "notes_on_the_results": {"warnings": ["This interface has reacted: the film has pulled 1 O out of place, breaking each one's shortest bond to the ceramic. So these works are not those of an intact interface."]}, "run_times": ["search of a film's placings with PET-MAD (232 atoms): 620 s on 16 vCPUs (AMD EPYC).", "r²SCAN+rVV10 relaxation of a slab, 3 runs (112 to 232 atoms): 116 to 2,942 s each on 60 vCPUs (AMD EPYC, Intel Xeon).", "r²SCAN+rVV10 relaxation of a slab, 2 runs (120 atoms): 125 to 1,042 s each on 16 vCPUs (AMD EPYC).", "r²SCAN+rVV10 levels of a slab (232 atoms): 859 s on 60 vCPUs (Intel Xeon)."]}